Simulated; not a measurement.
{"formula": "Sr3La3Zn2RuO12", "space_group": "Cm", "property": "Bader charges", "method": {"name": "r²SCAN, with Bader's analysis of the density", "program": "our DFT code", "known_error": "In our tests on over 100 crystals, our DFT code's and VASP's mean charges of an element differed by 0.01 e in the median, and by about 0.3 e at most, in perchlorates, where our DFT code's match a calculation with all the electrons."}, "notes": ["Sites are numbered by element in the order of the structure's list, and are given only where an element's atoms differ by 0.05 e or more.", "A Bader charge is not an oxidation state: in a salt it's usually smaller, and in an alloy it also counts how the atoms share the space.", "Our own script averages the atoms' charges, and gives any maximum of the density on a bond between two like atoms of a non-metal or metalloid to those atoms.", "The remaining notes are on the crystal's structure and ground state.", "r²SCAN can choose the wrong magnetic order, or give one to a crystal that really has none."], "caution": "The crystal's structure or ground state is in some doubt; see the notes after the results.", "values": {"mean_charges_e": {"Sr": 1.6, "La": 2.1, "Zn": 1.35, "Ru": 2.07, "O": -1.32}, "charges_of_unlike_sites_e": {"O1": -1.43, "O2": -1.41, "O3": -1.29, "O4": -1.41, "O5": -1.39, "O6": -1.29, "O7": -1.23, "O8": -1.23, "O9": -1.37}, "mean_basin_volumes_Å3": {"Sr": 16.7, "La": 18.3, "Zn": 8.0, "Ru": 9.4, "O": 13.5}}, "structure": {"cell": {"a": 12.683, "b": 5.532, "c": 10.441, "beta": 127.2}, "sites": [["Sr", "2a", 0, 0, 0], ["Sr", "2a", 0.0498, 0, 0.6666], ["Sr", "2a", 0.3349, 0, 0.6617], ["La", "2a", 0.3743, 0, 0.3084], ["La", "2a", 0.6559, 0, 0.3139], ["La", "2a", 0.7253, 0, 0.0074], ["Zn", "2a", 0.0347, 0, 0.3291], ["Zn", "2a", 0.3624, 0, 0.9933], ["Ru", "2a", 0.6886, 0, 0.6606], ["O", "2a", 0.1939, 0, 0.0086], ["O", "2a", 0.2089, 0, 0.3421], ["O", "2a", 0.5385, 0, 0.6763], ["O", "2a", 0.541, 0, 0.0023], ["O", "2a", 0.8298, 0, 0.3047], ["O", "2a", 0.8376, 0, 0.6429], ["O", "4b", 0.0975, 0.257, 0.4953], ["O", "4b", 0.2731, 0.2547, 0.8226], ["O", "4b", 0.4434, 0.2484, 0.1646]], "relaxed_in": "r²SCAN", "starting_structure": "a calculated one from the Materials Project"}, "ground_state": {"method": "r²SCAN", "program": "our DFT code", "energy_above_hull_meV_per_atom": 18, "magnetic_order": "antiferromagnetic"}, "notes_on_the_results": {"notes": ["The remaining notes are on the crystal's structure and ground state.", "Without a U, the gap in r²SCAN of a compound with moments on an open d shell can be several times too narrow.", "The ground state leaves out spin–orbit coupling, which is strong on Ru, and can change or remove the moments, and with them the order and any gap."]}, "run_times": {"this_property": ["Our DFT code, r²SCAN single point with Bader charges (42 atoms, 96 k-points, spin-polarised): 2.9 min on 16 vCPUs (AMD EPYC)."]}}